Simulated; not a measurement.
{"formula": "CuSbOS", "space_group": "P4/nmm", "property": "Mössbauer parameters", "of": {"nucleus": "121Sb"}, "method": {"name": "r²SCAN", "program": "dft", "known_error": "In our tests its isomer shifts missed 16 measured ones by 0.5 mm/s on average, and its quadrupole couplings missed 83 measured ones of various elements, three of them Sb's, by 10% in the median."}, "notes": ["The parameters are for atoms at rest. Velocities are for the γ ray of 37.13 keV. The coupling is eQVzz, for the ground level's tabulated quadrupole moment Q of −543 mb (Stone, IAEA, INDC(NDS)-0833, 2021).", "The isomer shift is against InSb, from the density at the nucleus by a straight line that is fitted to the measured shifts of 16 sites. In our tests that line put InSb itself at +0.47 mm/s, and not at zero. How well it ranks similar crystals hasn't been tested.", "Spin–orbit coupling is left out, which can move the gradients at and beside Sb. In our tests it moved some heavy elements' by next to nothing, and Bi's in Bi₂Se₃ by over half.", "The remaining notes are on the crystal's structure and ground state.", "r²SCAN puts Cu's and Ag's filled d levels too high, so such a compound's gap is typically 0.6 to 1.1 eV too narrow, and can close."], "values": {"sites": {"Sb": {"isomer_shift_mm_per_s": -8.54, "quadrupole_coupling_mm_per_s": 3.51, "Vzz_1e21_V_per_m2": -8.0, "asymmetry": 0, "Vzz_axis": "along c"}}}, "structure": {"origin_choice": 2, "cell": {"a": 3.757, "c": 8.593}, "sites": [["Cu", "2a", 0.75, 0.25, 0], ["Sb", "2c", 0.25, 0.25, 0.3569], ["O", "2b", 0.75, 0.25, 0.5], ["S", "2c", 0.25, 0.25, 0.8286]], "relaxed_in": "r²SCAN", "starting_structure": "a calculated one from the Open Quantum Materials Database"}, "ground_state": {"method": "r²SCAN", "program": "dft", "energy_above_hull_meV_per_atom": 116, "magnetic_order": "none"}, "notes_on_the_results": {"notes": ["By Löwdin's projections, Sb's valence shell holds 1.87 s and 1.89 p electrons, of which the p orbital along the axis of Vzz holds 0.69 electrons, and the two across it 0.60 each on average. These counts move charge from anions to cations, so they compare only between sites with like neighbours, and to about 0.03 electron. In our tests an imbalance of under 0.2 electron followed the gradient poorly. In a few test crystals an s electron was worth about −19 mm/s of shift, and a p electron +1."]}, "run_times": {"this_property": ["r²SCAN single point with electric field gradients (8 atoms, 294 k-points): 8 s on 4 vCPUs (AMD EPYC).", "r²SCAN single point (8 atoms, 294 k-points): 10 s on 4 vCPUs (AMD EPYC).", "Together these used 72 vCPU-seconds."]}}